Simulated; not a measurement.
{"formula": "ScH2", "space_group": "Fm-3m", "property": "phonon-limited electrical resistivity", "method": {"name": "Harmonic phonons and their coupling to the electrons by linear response in r²SCAN, without spin–orbit coupling, and then the Boltzmann equation, whose result our own script scales to the converged plasma energy", "program": "dft", "known_error": "In our tests it gave 0.35 to 1.6 times the measured resistivities of 37 compounds, and typically 0.85 times."}, "notes": ["The mesh of phonons stands for a supercell 13 Å wide. The electrons' smearing of 0.4 eV, with which the phonons were calculated, can hide a weak charge-density wave. For the sums over the Fermi surface, the phonons and their coupling were interpolated onto a much denser mesh.", "The wire is a square one along an edge of the cubic cell, whose walls scatter every electron diffusely. Wires in other directions may differ: in our two tests on cubic metals, they gave up to 7% more in NiAl, and about twice as much in ReO₃.", "In our tests on 20 superconductors, λ in r²SCAN was typically 1.5 times the value inferred from experiment."], "caution": "Some of these results are doubtful; see the notes after them.", "structure": {"cell": {"a": 4.763}, "sites": [["Sc", "4a", 0, 0, 0], ["H", "8c", 0.25, 0.25, 0.25]], "relaxed_in": "r²SCAN", "starting_structure": "a measured one from the Crystallography Open Database"}, "values": {"resistivity_300K_microohm_cm": 15, "resistivity_rise_300K_percent_per_K": 0.44, "resistivity_77K_microohm_cm": 1.1, "resistivity_of_8nm_wire_along_best_of_three_axes_300K_microohm_cm": 24, "current_weighted_mean_free_path_300K_nm": 8.8, "drude_lifetime_300K_fs": 14, "electronic_thermal_conductivity_by_wiedemann_franz_300K_W_per_m_K": 50, "plasma_energy_eV": 4.8, "root_mean_square_fermi_speed_1e6_m_per_s": 0.6, "states_of_both_spins_at_fermi_level_per_eV_per_atom": 0.22, "electron_phonon_coupling_lambda": 0.31, "transport_electron_phonon_coupling": 0.4, "phonon_energy_below_which_half_of_the_transport_coupling_lies_meV": 30, "phonon_energy_below_which_half_of_the_resistivity_at_77K_lies_meV": 28}, "ground_state": {"method": "r²SCAN", "program": "dft", "energy_above_hull_meV_per_atom": 0, "magnetic_order": "none"}, "notes_on_the_results": {"notes": ["In μΩ cm, the resistivity is 1207 times the transport coupling, λ_tr, over the square of the plasma energy in eV, times 0.74 for how fully 300 K excites the phonons, and times 0.96 for the rest: the current favours the states that scatter least, and the bands change within kT of the Fermi level. The rise with temperature and the value at 77 K are by Ziman's formula, which at 77 K lay 10 to 80% above the full Boltzmann equation in our tests.", "The mean free path isn't scaled to the converged plasma energy, and its convergence with the mesh for the Fermi surface wasn't checked. With an eighth of the points on the mesh for the Fermi surface, the resistivity comes out 2% lower, and the wire's differs by 1%. The full mesh's density of states is within 3% of the converged one. The phonons' own mesh wasn't refined."]}, "run_times": {"this_property": ["r²SCAN single point (3 atoms, 7×7×7 k-mesh): 6 s on 4 vCPUs (Intel Xeon).", "r²SCAN relaxation, 2 runs (3 atoms, 2 steps): 9 s (11×11×11 k-mesh) and 13 s (20×20×20 k-mesh) on 4 vCPUs (Intel Xeon).", "r²SCAN DFPT electron–phonon coupling with its ground state, Boltzmann resistivity and Eliashberg equations (3 atoms, 12×12×12 k-mesh, 4×4×4 q-mesh, 30×30×30 fine k- and q-mesh): 76 s on 16 vCPUs (AMD EPYC).", "Together these used 22 vCPU-minutes."]}}